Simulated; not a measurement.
{"property": "formation energy and charge levels of a defect in a 2D semiconductor or insulator", "host": "monolayer WSSe (Janus 2H)", "formula": "WSSe", "defect": "C on a site of S", "symbol": "C_S", "series": ["Atoms on a site of S, in monolayer WSSe, with what is put in changing", "Monolayers with C on the site of an anion, with the host changing"], "method": "Plane-wave PAW DFT in our DFT code, on a free-standing monolayer that repeats only in its plane, with no symmetry and no vibrations. r²SCAN+rVV10 made 63 rough relaxations in a cell of 48 sites at one k-point, from different sites, remade bonds, random moves and net spins, and from the lowest neutral shapes among 120 relaxations in the learned potential PET-MAD and in another. r²SCAN+rVV10 relaxed the lowest few at each charge in the main cell of 108 sites at Γ, and HSE06, which has no dispersion here, relaxed the lowest few of those, and each charge's shape at the next. r²SCAN+rVV10 also tried HSE06's lowest. rev-vdW-DF2 relaxed only r²SCAN+rVV10's lowest, or failing that HSE06's. Each of these three functionals has its own lattice, which is held. Forces were brought under 0.025 eV/Å. The charges from −2 to +2 were tried. The screened hybrid is a single point on HSE06's structure. It is r²SCAN with a share of exact exchange that follows the sheet's calculated screening, from 7% at short range to 100% at long range. Spin–orbit coupling is only in the values that name it, which are single points with any moment along the normal. Each listed charge's lowest state in the main cell was tested by our DFT code's search for lower electronic states. A charged cell is corrected to a lone defect by our own form of the dielectric-slab correction (after Komsa and others, Phys. Rev. X 4, 031044), with r²SCAN+rVV10's static polarisabilities and the far atoms' potentials.", "lab_check_and_known_error": "This kind missed its lab check for levels, sites and ionisation energies, and passed it for the type of doping. The levels were measured by tunnelling in Mo and W dichalcogenides on substrates, while these sheets are free, and are themselves uncertain by 0.1 to 0.35 eV. With spin–orbit shifts added, HSE06's one-electron levels missed 21 measured depths by 0.30 eV on average (14% of the gap, against a mark of 10%), mostly by being shallower, and ordered 87% of clearly different pairs rightly. Its charge transition levels missed 12 by 0.29 eV (15%), the screened hybrid's by 0.27 (14%), and both ordered only 55% rightly. HSE06 had the measured type of doping in 24 of 26 cases, and the site, shape or spin in 10 of 14, some of them measured on thicker crystals, and two hosts' ionisation energies missed by 3% on average. Before doubtful measurements were set aside those were 25 of 29, 10 of 15 and, for three hosts, 6%. No formation energy was checked against a measurement. In r²SCAN+rVV10, and mostly in Mo and W dichalcogenides, a cell about twice as large moved formation energies and levels by 0.02 eV on average (under 1% of the mean energy or gap), though a shallow carrier's can move by 0.2. In that functional VASP repeated 49 formation energies to 0.02 eV on average (0.7% of their mean size), and 99 levels to under 0.01 eV (0.3% of the gap). In 59 cases from across this kind, a search with three times the starts found an HSE06 state that was over 0.1 eV lower (4% of a typical gap) at 10 of 195 charges, by up to 0.85 eV, though at none in a Mo or W dichalcogenide.", "definitions": "A defect counts as named while its guests stay near their sites and no other atom leaves its own by most of a bond. Other defects of the same atoms, such as swaps, weren't searched in full. Charge transition levels are thermodynamic, between the lowest shapes and spins found at each charge, and include the weakly screened energy of charging a sheet in vacuum. Of the band gaps, only the screened hybrid's and G₀W₀'s have that energy too, so a level just beyond another method's edge (a negative depth) can be inside a free sheet's gap. The screened hybrid's depths can be a few tenths of an eV too large, as its gap is mostly wider than G₀W₀'s and lacks spin–orbit coupling. A substrate or a dielectric would narrow the gap, and make donors and acceptors shallower. A carrier spreads over the cell if its mean weight on the outer half of the atoms is over 60% of that on all. A charge that is only such a carrier isn't counted, and a method that doesn't hold a charge has no value for its levels. A defect that is positive at mid-gap acts as a donor, and one that is negative as an acceptor, while a neutral one may still be a deep trap. There two charges are given where a level lies within 0.1 eV, and a neutral defect's spread carrier counts as given up. The screening length is 2π times the in-plane polarisability. One-electron levels are Kohn–Sham eigenvalues above that method's valence band, aligned by the far atoms with no charge correction. They're among the ten bands on either side of the last filled one, less those that spread over the cell. Without spin or spin–orbit coupling each holds two electrons. HSE06's solid reservoirs have r²SCAN+rVV10's cells, which are scaled to its own minimum unless they hold layers, chains or molecules. In a limit that is rich in one of the host's elements, the monolayer sets the other's, and no further compound is considered. A method in which the monolayer is unstable against its elements has no such limits. Heights count from the bent sheet, and nearest atoms are in Å from the defect's middle, with z along the normal. Moments are Hirshfeld's. A small v is a vacancy.", "notes": ["In HSE06 the level to the charge +2 lies well inside the valence band, and isn't listed.", "In the screened hybrid the charge +1 is stable over less than 0.15 eV, which is within the method's error."], "host_values": {"vacuum": "Energies count from the mean of the two faces' vacuum levels. In HSE06 that of the S face, at positive z, lies 0.74 eV above the Se face's.", "lattice_constants_Å": {"HSE06": [3.222], "r²SCAN+rVV10": [3.234], "rev-vdW-DF2": [3.238]}, "bonds_in_HSE06_Å": {"W–S": [2.41], "W–Se": [2.52]}, "band_gap_eV": {"HSE06": 2.24, "screened hybrid": 2.76, "r²SCAN+rVV10": 1.85, "rev-vdW-DF2": 1.74, "r²SCAN+rVV10 with spin–orbit coupling": 1.58, "G₀W₀ from r²SCAN, on HSE06's structure": 2.54}, "valence_band_from_the_vacuum_eV": {"HSE06": -5.82, "screened hybrid": -6.12, "r²SCAN+rVV10": -5.67, "rev-vdW-DF2": -5.64, "r²SCAN+rVV10 with spin–orbit coupling": -5.43}, "static_screening_length_in_r²SCAN+rVV10_Å": 41.2, "formation_energy_eV_per_formula_unit": {"HSE06": -2.31, "r²SCAN+rVV10": -2.05, "rev-vdW-DF2": -1.95}}, "formation_energy_when_neutral_eV": {"from graphite and α-S": {"HSE06": 3.93, "r²SCAN+rVV10": 3.77, "rev-vdW-DF2": 3.61}}, "charge_with_the_Fermi_level_at_mid_gap": {"HSE06": "0", "screened hybrid": "0", "r²SCAN+rVV10": "0", "rev-vdW-DF2": "0"}, "charges_stable_within_the_gap": {"HSE06": [0, -1], "screened hybrid": [1, 0, -1]}, "charge_transition_levels": [{"transition": "(+1/0)", "from_the_vacuum_eV": {"HSE06": -6.05, "screened hybrid": -6.04, "r²SCAN+rVV10": -5.96}, "above_the_valence_band_eV": {"HSE06": -0.24, "screened hybrid": 0.07, "r²SCAN+rVV10": -0.29}, "below_the_conduction_band_eV": {"HSE06": 2.47, "screened hybrid": 2.69, "r²SCAN+rVV10": 2.14}}, {"transition": "(0/-1)", "from_the_vacuum_eV": {"HSE06": -4.4, "screened hybrid": -4.46, "r²SCAN+rVV10": -4.43, "rev-vdW-DF2": -4.43, "r²SCAN+rVV10 with spin–orbit coupling": -4.42}, "above_the_valence_band_eV": {"HSE06": 1.41, "screened hybrid": 1.65, "r²SCAN+rVV10": 1.23, "rev-vdW-DF2": 1.21, "r²SCAN+rVV10 with spin–orbit coupling": 1.0}, "below_the_conduction_band_eV": {"HSE06": 0.83, "screened hybrid": 1.11, "r²SCAN+rVV10": 0.62, "rev-vdW-DF2": 0.53, "r²SCAN+rVV10 with spin–orbit coupling": 0.58}}, {"transition": "(-1/-2)", "from_the_vacuum_eV": {"HSE06": -3.2, "screened hybrid": -3.23, "r²SCAN+rVV10": -3.28, "rev-vdW-DF2": -3.41, "r²SCAN+rVV10 with spin–orbit coupling": -3.28}, "above_the_valence_band_eV": {"HSE06": 2.62, "screened hybrid": 2.88, "r²SCAN+rVV10": 2.38, "rev-vdW-DF2": 2.23, "r²SCAN+rVV10 with spin–orbit coupling": 2.14}, "below_the_conduction_band_eV": {"HSE06": -0.38, "screened hybrid": -0.12, "r²SCAN+rVV10": -0.53, "rev-vdW-DF2": -0.48, "r²SCAN+rVV10 with spin–orbit coupling": -0.56}}], "agreement_of_the_methods": "HSE06, r²SCAN+rVV10 and rev-vdW-DF2 agree on the sign of the formation energy from the elements, and span 0.32 eV, or 8% of the largest. HSE06, screened hybrid, r²SCAN+rVV10 and rev-vdW-DF2 agree on its charge at mid-gap. From the vacuum, the 3 functionals' (+1/0) levels span 0.09 eV, or 4% of HSE06's gap. From the vacuum, the 4 functionals' (0/-1) levels span 0.06 eV, or 3% of HSE06's gap. From the vacuum, the 4 functionals' (-1/-2) levels span 0.21 eV, or 9% of HSE06's gap.", "states": [{"charge": 1, "method": "HSE06", "net_spin_μB": 1, "structure": "One C lies 0.74 Å inwards and 0.06 Å sideways from a site of S, with 3 W at 1.98, 2.04 and 2.06 Å.", "largest_moments_μB": ["W 0.18", "W 0.16", "W 0.09", "W 0.09", "W 0.07"], "Bader_charges_e": ["C -1.05"], "one_electron_levels_in_the_gap_eV": {"HSE06": ["1.32: up, empty, 33% on W, 27% on C, 23% on Se, 16% on S", "0.32: down, empty, 64% on W, 15% on S, 15% on Se, 7% on C", "1.32: down, empty, 34% on W, 26% on C, 23% on Se, 17% on S"]}, "charge_correction_eV": 0.75, "nearest_atoms": ["C 0.00 0.00 0.83", "W 1.58 0.89 0.02", "W -1.67 0.85 0.02", "W -0.08 -1.89 0.02", "Se -0.05 -0.04 -1.73", "S 1.55 -2.78 1.57", "S -1.62 2.72 1.57", "S 1.55 2.74 1.58", "S -1.66 -2.80 1.58", "S 3.16 -0.04 1.58", "S -3.25 -0.05 1.58", "W -0.03 3.71 0.06", "W 3.20 -1.90 0.06", "W -3.26 -1.90 0.04"]}, {"charge": 0, "method": "HSE06", "net_spin_μB": 0, "structure": "One C lies 0.70 Å inwards from a site of S, with 3 W at 2.02 Å.", "Bader_charges_e": ["C -1.05"], "one_electron_levels_in_the_gap_eV": {"HSE06": ["1.37: empty, 35% on W, 26% on C, 22% on Se, 17% on S"], "r²SCAN+rVV10 with spin–orbit coupling": ["0.77 (×2): empty"]}, "nearest_atoms": ["C 0.00 0.00 0.86", "W 0.00 -1.83 0.00", "W -1.59 0.92 0.00", "W 1.59 0.92 0.00", "Se 0.00 0.00 -1.77", "S -1.59 2.76 1.56", "S 1.60 -2.75 1.56", "S 3.18 -0.01 1.56", "S 1.59 2.76 1.56", "S -3.18 -0.01 1.56", "S -1.60 -2.75 1.56", "W -3.23 -1.86 0.05", "W 3.23 -1.86 0.05", "W 0.00 3.73 0.05"]}, {"charge": -1, "method": "HSE06", "net_spin_μB": 1, "structure": "One C lies 0.58 Å inwards from a site of S, with 3 W at 2.04 Å.", "largest_moments_μB": ["C 0.42", "Se 0.08"], "Bader_charges_e": ["C -1.10"], "one_electron_levels_in_the_gap_eV": {"HSE06": ["0.79: up, filled, 41% on W, 23% on C, 20% on S, 16% on Se", "1.85: down, empty, 37% on W, 24% on Se, 23% on C, 16% on S"], "r²SCAN+rVV10 with spin–orbit coupling": ["0.57: filled", "1.22: empty"]}, "charge_correction_eV": 0.77, "nearest_atoms": ["C 0.00 0.00 0.97", "W 1.55 0.90 0.00", "W 0.00 -1.79 0.00", "W -1.55 0.89 0.00", "Se 0.00 0.00 -1.81", "S -1.59 2.74 1.56", "S -3.17 0.00 1.56", "S 1.58 -2.74 1.56", "S 3.17 0.00 1.56", "S 1.59 2.74 1.56", "S -1.58 -2.74 1.56", "W 3.22 -1.86 0.04", "W 0.00 3.72 0.04", "W -3.22 -1.86 0.04"]}, {"charge": -2, "method": "HSE06", "net_spin_μB": 0, "structure": "One C lies 0.54 Å inwards from a site of S, with 3 W at 2.01 Å.", "Bader_charges_e": ["C -1.20"], "one_electron_levels_in_the_gap_eV": {"HSE06": ["0.01 (×2): filled, 58% on W, 24% on S, 11% on Se, 7% on C", "1.24: filled, 40% on W, 22% on C, 20% on Se, 18% on S"], "r²SCAN+rVV10 with spin–orbit coupling": ["0.94 (×2): filled"]}, "charge_correction_eV": 3.11, "nearest_atoms": ["C 0.00 0.00 1.02", "W 0.00 -1.74 0.01", "W 1.51 0.87 0.01", "W -1.51 0.87 0.01", "Se 0.00 0.00 -1.86", "S -1.60 2.73 1.56", "S 1.57 -2.75 1.56", "S 3.17 0.02 1.56", "S 1.60 2.73 1.56", "S -3.16 0.02 1.56", "S -1.56 -2.75 1.56", "W 0.00 3.70 0.05", "W -3.21 -1.85 0.05", "W 3.21 -1.85 0.05"]}], "run_times": ["r²SCAN+rVV10 single point in our DFT code (48 atoms): 16 s on 4 vCPUs (AMD EPYC).", "r²SCAN+rVV10 rough relaxations of the search, up to eight in turn, in our DFT code, 14 runs (48 atoms): 38 to 2,316 s each on 4 vCPUs (AMD EPYC, Intel Xeon).", "relaxations with a learned potential, and not DFT (48 atoms): 8 s on one shared H100.", "relaxations with the learned potential PET-MAD, and not DFT (48 atoms): 68 s on 16 vCPUs (Intel Xeon).", "r²SCAN+rVV10 single point in our DFT code, 6 runs (108 atoms): 33 to 171 s each on 16 vCPUs (AMD EPYC, Intel Xeon).", "r²SCAN+rVV10 relaxation in our DFT code, 7 runs (108 atoms): 53 to 157 s each on 16 vCPUs (AMD EPYC, AMD EPYC 9755, Intel Xeon).", "HSE06 single point in our DFT code (108 atoms): 14 s on one H200.", "HSE06 relaxation in our DFT code, 3 runs (108 atoms): 333 to 638 s each on 16 vCPUs (AMD EPYC, AMD EPYC 9755, Intel Xeon).", "HSE06 relaxation in our DFT code, 4 runs (108 atoms): 16 to 24 s each on one H100.", "HSE06 search for a lower electronic state in our DFT code, 5 runs (108 atoms): 31 to 61 s each on one H100.", "screened hybrid single point in our DFT code (108 atoms): 34 s on one H200.", "screened hybrid single point with a search for a lower electronic state in our DFT code, 5 runs (108 atoms): 43 to 95 s each on one H100.", "rev-vdW-DF2 single point in our DFT code (108 atoms): 26 s on 16 vCPUs (AMD EPYC).", "rev-vdW-DF2 relaxation with a search for a lower electronic state in our DFT code, 5 runs (108 atoms): 50 to 854 s each on 16 vCPUs (AMD EPYC, Intel Xeon).", "r²SCAN+rVV10 search for a lower electronic state in our DFT code, 4 runs (108 atoms): 273 to 657 s each on 16 vCPUs (AMD EPYC, Intel Xeon).", "r²SCAN+rVV10 spin–orbit single point in our DFT code (108 atoms): 15 s on one H200.", "r²SCAN+rVV10 spin–orbit single point with a search for a lower electronic state in our DFT code, 4 runs (108 atoms): 18 to 42 s each on one H100."]}